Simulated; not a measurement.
{"formula": "Ag3AuSeS", "space_group": "I2_13", "property": "self-trapping of a carrier as a small polaron", "of": {"carrier": "electron"}, "method": {"name": "r²SCAN supercell at one k-point, searched from several distortions in PBEsol, with the carrier's self-interaction avoided by taking its energy from an orbital of the distorted, neutral cell and its forces from a run with a twentieth of it", "program": "VASP 6.6.1, with our DFT code for the permittivities", "known_error": "In 34 cases in oxides and halides, of which only three were free holes, it agreed with measurement on whether a carrier traps itself."}, "notes": ["A starting distortion around a single atom was calculated for Ag, and for no other element.", "Only a few of the crystal's bonds and sites were distorted, so a trap elsewhere isn't ruled out.", "The values leave out spin–orbit coupling.", "The remaining notes are on the crystal's structure and ground state.", "r²SCAN puts Cu's and Ag's filled d levels too high, so such a compound's gap is typically 0.6 to 1.1 eV too narrow, and can close."], "structure": {"cell": {"a": 9.905}, "sites": [["Ag", "12b", 0.3694, 0, 0.25], ["Ag", "12b", 0.8633, 0, 0.25], ["Au", "8a", 0.1245, 0.1245, 0.1245], ["Se", "8a", 0.4808, 0.4808, 0.4808], ["S", "8a", 0.2622, 0.2622, 0.2622]], "relaxed_in": "r²SCAN", "starting_structure": "a calculated one from the Materials Project"}, "values": {"trapping_energy_eV": 0.0}, "ground_state": {"method": "r²SCAN", "program": "our DFT code", "energy_above_hull_meV_per_atom": 5, "magnetic_order": "none"}, "notes_on_the_results": {"notes": ["The supercell has 48 atoms, and its images lie 9.9 Å apart. In that cell, at one mean-value k-point, away from Γ, VASP relaxed three starting distortions with PBEsol, in which none bound the electron, and then the likeliest of them with r²SCAN. In r²SCAN, at that k-point, the undistorted cell's lowest empty orbital is 51% on Ag, 19% on Se, 17% on S and 13% on Au, counting only what lies within spheres about the atoms, which would miss much of it if it is s-like.", "No self-trapped electron was found. From the likeliest starting structure it spread too far to count as localised in both functionals, even when the forces that it exerts on the atoms were artificially increased. So the trapping energy is given as 0. A large polaron, wider than the cell, isn't ruled out."]}, "run_times": {"this_property": ["Our DFT code, r²SCAN DFPT permittivity and Born charges with their ground state (24 atoms, 3×3×3 k-mesh): 20 min on 16 vCPUs (Intel Xeon).", "Our DFT code, r²SCAN DFPT Γ-point phonons with their ground state (24 atoms, 3×3×3 k-mesh): 68 min on 16 vCPUs (AMD EPYC)."]}}